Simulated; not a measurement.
{"formula": "CaZrO3", "space_group": "R3c", "property": "lattice thermal conductivity", "of": {"temperature_K": 600}, "method": {"name": "the phonons' Boltzmann equation with three-phonon, four-phonon and isotope scattering, and wave-like tunnelling between branches, on forces from r²SCAN", "program": "The DFT code, phono3py 4.13 and FourPhonon 1.3, with our own scripts for the force constants", "known_error": "In our test of r²SCAN near 300 K on 7 crystals with such strongly damped phonons, it was typically a factor of 1.4 from the measured value, and mostly too low."}, "notes": ["The crystal is taken as perfectly ordered, and any mixing of its elements on one kind of site, as in a solid solution, would usually lower the conductivity, and greatly if their masses differ widely.", "The conductivity is a mean over directions, for the perfect lattice as it is at 0 K, whether or not that survives to this temperature.", "The force constants were fitted to the forces in 142 randomly displaced supercells, with Born charges found by perturbation theory with r²SCAN.", "The strongest bonds set the cubic forces' share, which says little of a loosely held atom.", "The carriers' medians are weighted by the heat that each mode carries, and that of the free path needn't be the product of the other two. These medians follow whichever modes still carry the heat, so more scattering can raise them.", "Branches are counted from the lowest at each wavevector.", "The phonons' mesh has 1,089 wavevectors, and a listed mode's share of the heat is that of all its equivalent wavevectors together. The modes nearest Γ also stand for the longer waves that the mesh misses, so their shares, and those of the lowest frequencies, depend on the mesh.", "Tunnelling between branches is in the conductivity, and is left out of the shares of the heat and of the medians.", "The grains' walls are taken to scatter every phonon. The values by axis within one grain have the bulk crystal's tunnelling.", "Wavevectors q are in the reciprocal axes of the conventional cell.", "The remaining notes are on the crystal's structure and ground state.", "The gap in r²SCAN is typically 20 to 30% too narrow, by our tests."], "caution": "Some of these results are doubtful; see the notes after them.", "structure": {"cell": {"a": 5.653, "c": 14.361}, "sites": [["Ca", "6a", 0, 0, 0], ["Zr", "6a", 0, 0, 0.2253], ["O", "18b", 0.075, 0.3481, 0.2942]], "relaxed_in": "r²SCAN", "starting_structure": "a calculated one from the Open Quantum Materials Database"}, "values": {"conductivity_W_per_m_K": 4.4, "conductivity_by_axis_W_per_m_K": {"a": 4.5, "b": 4.5, "c": 4.2}, "isotopically_pure_conductivity_W_per_m_K": 4.4, "conductivity_in_100_nm_grains_W_per_m_K": 3.4, "conductivity_by_axis_within_one_100_nm_grain_W_per_m_K": {"a": 3.5, "b": 3.5, "c": 3.2}, "frequency_below_which_heat_is_carried_in_100_nm_grains_cm-1": {"50%": 99, "90%": 279}, "percent_of_heat_by_the_lowest_three_branches_in_100_nm_grains": 69, "lattice_thermal_diffusivity_mm2_per_s": 1.5, "isochoric_heat_capacity_MJ_per_m3_K": 2.94, "heat_carriers": {"median_free_path_nm": 20, "median_speed_km_per_s": 3.7, "median_lifetime_ps": 4.7, "percent_of_heat_capacity_that_carries_half_the_heat": 0.63}, "frequency_below_which_heat_is_carried_cm-1": {"50%": 75, "90%": 245}, "percent_of_heat_by_frequency_cm-1": {"0 to 50": 28, "50 to 100": 36, "100 to 150": 15, "150 to 200": 7, "200 to 250": 4, "250 to 300": 4, "300 to 350": 3, "over 350": 3}, "percent_of_heat_by_branch": {"1": 23, "2": 27, "3": 27, "4": 3, "5": 2, "6": 3, "7 to 30": 15}, "modes_that_carry_the_most_heat": [{"branch": 3, "at": "q = (1/11, 0, 0)", "equivalent_wavevectors": 6, "frequency_cm-1": 50, "speed_km_per_s": 7.9, "lifetime_ps": 15, "percent_of_heat": 7.0}, {"branch": 1, "at": "q = (1/11, 0, 0)", "equivalent_wavevectors": 6, "frequency_cm-1": 26, "speed_km_per_s": 4.2, "lifetime_ps": 36, "percent_of_heat": 4.5}, {"branch": 2, "at": "q = (1/11, 0, 0)", "equivalent_wavevectors": 6, "frequency_cm-1": 27, "speed_km_per_s": 4.2, "lifetime_ps": 27, "percent_of_heat": 3.5}, {"branch": 2, "at": "q = (1/11, 0, 1/3)", "equivalent_wavevectors": 6, "frequency_cm-1": 40, "speed_km_per_s": 3.9, "lifetime_ps": 28, "percent_of_heat": 3.4}, {"branch": 3, "at": "q = (0, 0, 1/3)", "equivalent_wavevectors": 2, "frequency_cm-1": 53, "speed_km_per_s": 6.6, "lifetime_ps": 21, "percent_of_heat": 3.3}, {"branch": 3, "at": "q = (0, 1/11, 1/3)", "equivalent_wavevectors": 6, "frequency_cm-1": 73, "speed_km_per_s": 7.0, "lifetime_ps": 5.9, "percent_of_heat": 2.3}, {"branch": 1, "at": "q = (0, 1/11, 1/3)", "equivalent_wavevectors": 6, "frequency_cm-1": 39, "speed_km_per_s": 3.7, "lifetime_ps": 20, "percent_of_heat": 2.3}, {"branch": 3, "at": "q = (1/11, 0, 1/3)", "equivalent_wavevectors": 6, "frequency_cm-1": 73, "speed_km_per_s": 7.0, "lifetime_ps": 5.5, "percent_of_heat": 2.1}], "heat_capacity_weighted_anharmonic_linewidth_percent_of_frequency": 4.4, "cubic_forces_at_classical_thermal_displacements_percent_of_harmonic": 21, "four_phonon_percent_of_heat_carrying_phonons_scattering": 9, "tunnelling_percent_of_conductivity": 15}, "ground_state": {"method": "r²SCAN", "program": "dft", "energy_above_hull_meV_per_atom": 12, "magnetic_order": "none"}, "notes_on_the_results": {"notes": ["The conductivity would be 9% higher without four-phonon scattering, and unchanged in the relaxation-time approximation.", "Our own correction for the longest sound waves, which phono3py's mesh samples poorly, gives 12% of the conductivity.", "Tunnelling isn't calculated again for the mean values without four-phonon scattering, with one isotope of each element and in grains, but is held at 0.66 W/(m K).", "By the fitted force constants, the lowest optical mode at Γ is 179 cm⁻¹, moving the atoms mostly along c, with 81% of its kinetic energy on Ca and 17% on Zr; and the lowest mode of the waves that double the cell, at q = (0, 1/2, 1), is 101 cm⁻¹, with 46% of its kinetic energy on Zr, 28% on O and 26% on Ca.", "At 600 K its phonons are strongly damped. Heat then also shifts their frequencies, which is left out, and can change the value by a third or more.", "A separate calculation of its harmonic spectrum, by frozen waves, found no imaginary mode at its own wavevectors.", "The remaining notes are on the crystal's structure and ground state.", "The crystal lies 12 meV per atom above another structure of this formula, a measured one (COD 1532747) in space group Pnma."]}, "run_times": {"this_property": ["Drawing of randomly displaced supercells: 1 s on 4 vCPUs (Intel Xeon).", "r²SCAN single point, 108 runs: from 10 s (30 atoms, 9 k-points) to 25 s (40 atoms, 12 k-points) on 4 vCPUs (AMD EPYC), summing to 33 min.", "r²SCAN single point, 38 runs (50 atoms): from 7 s to 13 s (both of those: 9 k-points) on 16 vCPUs (AMD EPYC), summing to 6.1 min.", "r²SCAN DFPT permittivity and Born charges with their ground state (10 atoms, 4×4×4 k-mesh, further k-points of its own for the field's response): 13 s on 4 vCPUs (AMD EPYC).", "phono3py and FourPhonon, phonon Boltzmann transport with three-phonon scattering and randomly sampled four-phonon processes, after a fit of force constants to given forces (10 atoms, 1,089 three-phonon q-points): 3.5 min on 16 vCPUs (AMD EPYC).", "Together these used 4.7 vCPU-hours."]}}